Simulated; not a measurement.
{"formula": "AgMg2InS4", "space_group": "I-42m", "property": "point defect", "of": {"defect": "Ag on Mg's site"}, "method": {"name": "r²SCAN supercell at one k-point, searched from several starting structures in PBEsol, corrected for its size, and set against HSE06's band edges", "program": "VASP 6.6.1, with our DFT code for the band edges and the permittivity, and pydefect 0.10.1 for the correction", "known_error": "This sort of defect wasn't checked systematically, but donors' levels deeper than 0.1 eV were 0.4 eV from measured ones on average, and anion vacancies' 0.6 eV, and localised holes were up to 0.8 eV too deep; formation energies were 0.5 eV off for Schottky and Frenkel pairs, nearly all in halides, and a like calculation of neutral oxygen vacancies was 0.8 eV off."}, "notes": ["Charges from +3 to −3 were calculated, in a supercell of 48 atoms whose images lie 10.8 Å apart. There, at one mean-value k-point, away from Γ, VASP relaxed 22 defect structures with PBEsol, and then, with r²SCAN, the best at each charge that the defect held. A relaxation stops, often at its first step in the second functional, once it is predicted to gain under 4 meV more in the first or 8 meV in the second, and that gain is counted. One that runs out of steps may have up to 50 meV left. The size correction (after Kumagai and Oba) uses a static permittivity of 7.4 to 7.6 by axis.", "Where Ag has a partly filled d or f shell, its levels are less sure, since r²SCAN misplaces such a shell.", "Each charge's spin was chosen at a k-point that splits degenerate levels, and in PBEsol unless another came close there, so a higher one may be the true one. Only the nearest neighbours are listed, so longer bonds may be left out. HSE06 often makes so wide a gap too narrow, by a few tenths of an eV or, in the widest, by over 2 eV, so levels may lie further from one edge or both than is given, and one just inside the true gap may be missed. The edges' error also passes into the formation energies of charged states, and of those with a shallow or localised carrier.", "The remaining notes are on the crystal's structure and ground state.", "r²SCAN puts Cu's and Ag's filled d levels too high, so such a compound's gap is typically 0.6 to 1.1 eV too narrow, and can close."], "caution": "Some of these results are doubtful; see the notes after them.", "structure": {"cell": {"a": 5.797, "c": 11.238}, "sites": [["Ag", "2a", 0, 0, 0], ["Mg", "4d", 0, 0.5, 0.25], ["In", "2b", 0, 0, 0.5], ["S", "8i", 0.2429, 0.2429, 0.3698]], "relaxed_in": "r²SCAN", "starting_structure": "a calculated one from the Alexandria database"}, "values": {"host_band_gap_eV": 2.82, "stable_charges": null, "transition_levels": [{"charges": "+1/0", "above_valence_band_eV": null, "below_conduction_band_eV": null}, {"charges": "0/-1", "above_valence_band_eV": 1.15, "below_conduction_band_eV": 1.67, "kind": "hole localised at the defect"}], "formation_energy_with_fermi_level_at_valence_band_top_eV": {"+1": null, "0": 0.69, "-1": 1.83}, "formation_energy_with_fermi_level_in_mid_gap_eV": 0.42, "growth_for_these_energies": {"favours_the_defect": "most", "chemical_potentials_from_elements_at_0_K_eV": {"Ag": -0.17, "Mg": -3.32}, "in_equilibrium_with": ["the phases into which the crystal would decompose, in its place", "solid MgS from the Materials Project", "solid AgS₂ (structure by analogy)", "solid Ag₂S from the Materials Project"]}, "opposite_growth": {"chemical_potentials_from_elements_at_0_K_eV": {"Ag": 0.0, "Mg": -2.71}, "in_equilibrium_with": ["the phases into which the crystal would decompose, in its place", "elemental Ag", "solid AgInS₂ from the Materials Project", "solid MgIn₂S₄ from the Materials Project"], "adds_to_formation_energy_eV": 0.44}, "unpaired_electrons": {"+1": 0, "0": 1, "-1": 0}}, "ground_state": {"method": "r²SCAN", "program": "our DFT code", "energy_above_hull_meV_per_atom": 15, "magnetic_order": "none"}, "notes_on_the_results": {"notes": ["Aligned by the mean electrostatic potential, HSE06's valence-band top lies 0.49 eV below r²SCAN's, and its conduction-band bottom 0.12 eV above r²SCAN's, whose gap is 2.21 eV with the supercell's settings. Unless it is said below, a deep level stays put while those edges move, so its depth changes by that edge's shift.", "The level (+1/0) isn't settled, since if the localised hole comes out too deep, it comes out too near the valence band. At the level (0/−1) the hole is localised on a single Ag (one with 4 S neighbours). Its energy is taken from the orbital that it empties, in the distorted cell with that orbital filled, since r²SCAN would spread it out, and moves with the valence-band top from r²SCAN to HSE06. In our tests holes that spread this far over their neighbours came out 0.2 to 0.3 eV too deep in a cell of the usual size.", "At a charge of −1, it has 4 S at 2.55 Å, where Mg had 4 S at 2.45 Å. At a charge of +1, it has 4 S at 2.50 Å, where Mg had 4 S at 2.45 Å. At a charge of 0 the defect has the localised hole. 34% of its orbital is on one Ag, with 36% in all on four S nearby. The Ag's 4 bonds to S, of 2.55 Å, shorten by between 0.01 and 0.07 Å.", "These energies put the crystal 15 meV per atom above its competing phases of other formulas, which is within the functional's error, so it is taken as level with them, which narrows the chemical potentials' range or fixes them.", "The following capture's numbers are only for information, and aren't settled, since the carrier is loosely trapped, and in GaN such a one's emission came out 0.8 eV too low. At a charge of 0 the defect can capture an electron from the conduction-band bottom, which frees 1.67 eV. The atoms then move, by 1.8 amu^½ Å in mass-weighted distance, and give 0.22 eV to phonons, so the emission peaks at 1.45 eV. Of that relaxation, 0.13 eV is the correction for the cell's size, mostly for the ions' polarisation beyond it. The motion and its forces are only those within the cell. By the forces that set off that motion, the phonons' mean energy is 34 meV, and so the Huang–Rhys factor is 6.5. That makes the band 0.20 eV wide at half its height in the cold, and 0.27 eV at 300 K. The two states' parabolas cross 2.4 eV up, which is the classical barrier to capture without light. Any error in HSE06's gap passes into these energies.", "This method gives each carrier all of its band edge's move from r²SCAN to HSE06, or none of it, though a carrier may really take a part. Carriers that several atoms near the defect share are given none, which may leave the calculated state too low at a charge of +1. Carriers in a wide orbital are given all of it, which raises the calculated state by 1.0 eV at a charge of +3, and may be too much. So the energy at a charge of +3 or +1 turns on that, and isn't settled. That leaves the list of stable charges and the level (+1/0) unsettled.", "These numbers aren't settled, and are only for information. The charges that came out stable are +1, 0 and −1. With the Fermi level at the valence-band top, the formation energy came out at 2.59 eV at a charge of +3 and 0.33 eV at +1. Counted from the valence-band top, the runs put the level (+1/0) at 0.36 eV.", "With the Fermi level less than 0.99 eV below the conduction-band bottom its energy is below zero, so it would form until it had pushed the Fermi level back."]}, "run_times": {"this_property": ["Our DFT code, r²SCAN single point (8 atoms, 75 k-points): 7 s on 4 vCPUs (AMD EPYC).", "Our DFT code, HSE06 single point (8 atoms, 75 k-points): 27 s on 16 vCPUs (AMD EPYC).", "Our DFT code, r²SCAN single point with band energies (8 atoms, 5×5×5 k-mesh, bands at 4 k-points): 8 s on 4 vCPUs (AMD EPYC).", "Our DFT code, r²SCAN DFPT Γ-point phonons, permittivity and Born charges with their ground state (8 atoms, 75 k-points, further k-points of its own for the field's response): 19 s on 16 vCPUs (AMD EPYC).", "pydefect, finite-size charge corrections, 31 runs: 2 to 3 s each on 4 vCPUs (AMD EPYC), summing to 72 s.", "Its runs, timed or not, include those on the perfect crystal, and any on an element, but not those behind its hull of competing phases."]}}